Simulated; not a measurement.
{"formula": "Mg3In2Sn2", "space_group": "C2/m", "property": "band gap", "method": {"name": "HSE06, without phonons or spin–orbit coupling", "program": "dft", "known_error": "In our tests HSE06 closed several narrow gaps, of up to 0.3 eV, and an optical one of 0.75 eV. A zero can also be false where the real crystal has a lower symmetry."}, "notes": ["The remaining notes are on the crystal's structure and ground state.", "r²SCAN puts grey tin, the reference for Sn, about 0.1 eV per atom too far below white tin, the metal (against the real difference in Mehl et al., arXiv:2010.07168). So a metal's formation energy can be about 0.1 eV too high for each Sn atom, as our fit to measured intermetallics also finds, with a wide scatter. That changes its energy above the hull only where elemental Sn is a competing phase."], "structure": {"cell": {"a": 15.374, "b": 4.456, "c": 5.258, "beta": 96.32}, "sites": [["Mg", "2a", 0, 0, 0], ["Mg", "4i", 0.2674, 0, 0.2572], ["In", "4i", 0.0993, 0, 0.5451], ["Sn", "4i", 0.3692, 0, 0.814]], "relaxed_in": "r²SCAN", "starting_structure": "a calculated one from the Alexandria database"}, "values": {"band_gap_eV": 0.0, "band_gap_with_spin_orbit_eV": null}, "ground_state": {"method": "r²SCAN", "program": "dft", "energy_above_hull_meV_per_atom": 87, "band_gap_eV": 0.0, "band_gap_with_spin_orbit_eV": 0.0, "magnetic_order": "none"}, "notes_on_the_results": {"notes": ["HSE06 with spin–orbit coupling wasn't run, since so plain a metal would have no gap with it either."]}, "run_times": {"this_property": ["HSE06 single point with band energies (7 atoms, 100 k-points, bands at 11 k-points): 21 s on 16 vCPUs (AMD EPYC)."]}}